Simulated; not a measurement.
{"material": "amorphous Fe₆₈Si₁₈B₁₄", "nominal_atomic_percent": {"B": 14.0, "Fe": 68.0, "Si": 18.0}, "how_its_cells_were_made": "The learned potential PET-OMat-S 1.0 cooled 4 melts of about 100 atoms (starting temperature 2500 to 2700 K) at 68 to 74 K/ps, with its pressure corrected to DFT's, to 45% of their starting temperature, and then to 300 K in a few ps. VASP, in r²SCAN at one k-point, with collinear spin from a ferromagnetic start, then relaxed each glass's atoms and volume at 0 K. So fast a quench leaves more disorder than a real glass has, and the composition may really crystallise or unmix.", "cell": "Number 2 of 4. One cell's values scatter about the glass's.", "atoms_in_the_cell": {"B": 14, "Fe": 68, "Si": 18}, "structure": {"method": "A learned potential's quench, relaxed in r²SCAN by VASP.", "cubic_cell_side_angstrom": 10.269, "positions_angstrom": {"B": [[5.23, 8.63, 7.12], [8.63, 6.03, 7.61], [9.11, 1.15, 0.24], [9.21, 5.04, 10.23], [3.32, 3.31, 7.68], [9.08, 8.19, 2.81], [1.2, 8.28, 8.01], [0.98, 5.39, 2.53], [5.98, 2.25, 0.58], [7.55, 1.31, 3.12], [0.6, 4.07, 6.59], [0.59, 2.13, 4.09], [1.43, 9.4, 1.19], [6.04, 1.21, 6.97]], "Fe": [[4.76, 0.67, 0.19], [1.08, 4.97, 0.46], [7.47, 7.01, 3.28], [3.43, 1.59, 4.04], [8.65, 2.63, 4.27], [4.05, 7.3, 8.25], [5.18, 2.62, 8.81], [7.12, 3.03, 2.14], [7.1, 9.69, 7.25], [0.36, 6.38, 8.92], [7.27, 0.74, 5.17], [9.64, 9.76, 1.56], [7.33, 0.65, 1.08], [8.27, 6.96, 9.41], [7.21, 4.75, 8.66], [2.0, 4.84, 7.95], [4.94, 10.26, 5.59], [5.59, 6.06, 4.63], [0.86, 0.86, 0.06], [7.51, 5.47, 1.1], [7.9, 3.02, 10.16], [7.78, 8.19, 1.05], [9.45, 4.31, 2.04], [8.6, 9.7, 9.33], [0.84, 8.44, 5.77], [4.68, 0.14, 8.05], [9.23, 1.63, 8.5], [6.42, 6.82, 7.42], [2.9, 9.13, 6.98], [1.3, 2.57, 8.11], [1.36, 0.58, 2.83], [4.39, 2.95, 2.05], [3.27, 5.21, 2.01], [0.05, 6.09, 6.33], [2.14, 3.15, 5.62], [9.91, 6.5, 3.86], [10.02, 2.2, 6.19], [1.64, 3.23, 2.41], [4.05, 7.81, 0.4], [6.52, 8.28, 5.44], [7.76, 4.77, 3.98], [6.0, 2.77, 4.29], [9.72, 6.71, 1.35], [0.28, 4.16, 4.35], [4.66, 4.86, 8.39], [5.43, 4.32, 0.4], [0.89, 8.51, 3.2], [0.25, 8.54, 9.89], [2.98, 3.36, 10.08], [5.13, 8.77, 3.65], [9.28, 8.09, 7.53], [9.5, 1.95, 2.11], [2.56, 9.16, 9.6], [5.46, 0.94, 2.73], [2.08, 5.8, 4.34], [7.44, 2.65, 7.17], [0.92, 0.07, 7.92], [8.87, 8.6, 4.95], [7.39, 9.49, 3.16], [3.88, 5.09, 6.2], [4.76, 2.65, 6.34], [6.08, 8.81, 9.3], [3.32, 9.4, 2.05], [9.6, 4.18, 8.3], [1.22, 0.51, 5.34], [5.51, 6.92, 1.97], [1.84, 7.25, 1.22], [4.1, 7.59, 5.63]], "Si": [[3.73, 3.99, 4.1], [5.74, 4.78, 2.71], [2.9, 1.35, 1.38], [2.23, 6.76, 6.75], [2.88, 9.44, 4.45], [9.51, 0.35, 3.94], [3.41, 7.3, 3.18], [8.78, 4.22, 6.07], [5.94, 6.49, 9.82], [2.88, 1.17, 9.11], [2.97, 1.22, 6.66], [8.02, 6.52, 5.6], [0.05, 3.0, 0.05], [3.08, 5.78, 9.92], [5.7, 9.22, 1.41], [9.3, 0.01, 6.56], [6.21, 4.55, 6.4], [6.82, 0.98, 9.04]]}}, "density": {"method": "The volume that VASP's r²SCAN gave after the learned potential's quench.", "known_error": "Against 31 measured amorphous metals it was 3% high on average, and its root-mean-square error in a change was 9%.", "g_per_cm3": 6.83}}